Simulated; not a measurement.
{"subject": "Diffusion of one B adatom on Ir(111)", "series": ["Adatoms on Ir(111), in which the adatom changes", "B adatoms on metals' close-packed faces, in which the substrate's metal changes"], "substrate": "The cell has Ir₆₄ and one adatom, in 10.84 × 10.84 Å at 60°, and is 22.1 Å high. It was cut from the fcc crystal (a = 3.834 Å in r²SCAN+rVV10), with close-packed rows along x, and its lowest 32 atoms are held. The clean slab was relaxed in each semilocal method, also from one random shake, which found nothing lower by over 0.02 eV. No other reconstruction was tried, whatever the real face does.", "method": {"r²SCAN+rVV10": "Plane-wave PAW in the DFT code, with a cutoff of 570 eV (the middle of a smooth one), 3 × 3 k-points centred on Γ, Gaussian smearing of 0.15 eV extrapolated to zero, and a dipole correction. Sites and saddles were run without spin, unless a test of each found a lower magnetic state. Each site and saddle is converged to 0.03 eV/Å on DFT's own forces, and each saddle's DFT curvature along its path is negative or nearly zero, unless a doubt says otherwise. Forces had an SCF tolerance of 1e-6 eV an atom, which is looser than the default. Each energy had the default, and the program's search for lower electronic states.", "PBEsol": "Converged in the same way at its own lattice constant (-0.1%), with a cutoff of 420 eV. Its points began at r²SCAN+rVV10's, and it had no search of its own for other sites or paths.", "RPBE": "Converged in the same way at its own lattice constant (+1.4%), with a cutoff of 420 eV. Its points began at r²SCAN+rVV10's, and it had no search of its own for other sites or paths.", "search": "The learned potential PET-MAD-S v1.6.0, corrected to this case's 11 r²SCAN+rVV10 points, proposed the structures. From 6 unlike places it found 2 sites and traced 2 paths between sites. Exchange with the surface's atoms isn't covered. Every energy here is DFT's, but which sites a saddle joins, and the stability of each point in other directions, rest on that corrected potential.", "left_out": "The energies have no zero-point or thermal part, and no spin–orbit coupling. The cell is neutral, and the surface has no defects but those named."}, "known_errors": ["Against 87 measured barriers on flat faces, mostly of metals, r²SCAN+rVV10's median error is 26% (0.08 eV), more often too high than too low, which misses our mark of 20%. Between cases that share an adatom or a substrate and differ by over 0.1 eV, it has the right order in 169 of 186 pairs, with a mean error of 47% of the mean difference. The measurements have errors too, and those of different laboratories sometimes differ severalfold. On the 67 that all three have, the median errors are 25% in r²SCAN+rVV10, 26% in PBEsol and 19% in RPBE.", "Against 26 measured adsorption energies of metal atoms, nearly all on metals, r²SCAN+rVV10's median error is 26% (0.53 eV; always guessing the measured median gives 15%), and it binds too strongly in 21. That misses our mark of 10%.", "A harder search from other starts, begun on another potential, was made for 24 random cases of this sort. It changed none of 31 barriers by over 0.03 eV, and 2 more had a value in only one of the searches. Rearranged structures are only met by chance, and it met one over 0.1 eV below the usual search's lowest in 1 of those cases. In one its lowest site was 1.6 eV (20%) higher.", "In 15 random cases on flat metals, two more layers with a finer k-mesh and more vacuum changed barriers by a mean of 0.01 eV (2% of their mean size) and at most 0.03 eV, and adsorption energies by a mean of 0.04 eV (1% or less of their mean size) and at most 0.14 eV. In 1 case the larger cell gave no barrier. In one more the two cells' lowest sites were unlike structures, 2.8 eV apart.", "In 11 random cases on flat metals, a wider cell changed barriers by a mean of 0.01 eV (3% of their mean size) and at most 0.07 eV, and adsorption energies by a mean of 0.04 eV (1% of their mean size) and at most 0.11 eV. In one more the two cells' lowest sites were unlike structures, 1.1 eV apart."], "meanings": "An adsorption energy is from the clean slab and the free atom, and is negative where the atom binds. A barrier for hopping is the highest saddle on the lowest route that was found from the adatom's lowest site to a copy of it, less that site's energy. A structure counts as rearranged, and not as a site, if an atom of the slab has left its place, or if the adatom lies over 2 Å below where it would touch the slab from above (by covalent radii).", "energies_eV": {"barrier for hopping, in the easiest direction": {"r²SCAN+rVV10": 0.597, "PBEsol": 0.609, "RPBE": 0.576}, "adsorption energy": {"r²SCAN+rVV10": -6.656, "PBEsol": -6.93, "RPBE": -6.098}}, "agreement_between_methods": ["The barrier for hopping spans 0.033 eV among these 3 methods, or 6% of their mean size.", "The adsorption energy spans 0.832 eV among these 3 methods, or 13% of their mean size.", "They agree on the sign of each energy that more than one of them gives."], "rates_per_second": {"about": "At 25, 100, 250 and 400 °C, for crossing one copy of that saddle from the site that its barrier counts from, by transition-state theory with no tunnelling or recrossing. Every method takes r²SCAN+rVV10's prefactors, which treat the adatom alone, on a held slab, as a quantum harmonic oscillator. The prefactors haven't been checked against measurements, and an error of 0.1 eV in a barrier changes a rate 49-fold at 25 °C and 5.6-fold at 400 °C.", "hopping, in the easiest direction": {"prefactor": "1.1e13, 1.1e13, 1.1e13, 1.1e13 (from vibrations of 14.7, 14.8 and 18.7 THz at the site, and 19.4 and 19.7 THz across the saddle)", "r²SCAN+rVV10": "8.9e2, 9.4e4, 1.9e7, 3.6e8", "PBEsol": "5.6e2, 6.5e4, 1.5e7, 2.9e8", "RPBE": "2.0e3, 1.8e5, 3.0e7, 5.2e8", "fastest_over_slowest": "3.6, 2.8, 2.1, 1.8"}}, "routes_in_r²SCAN+rVV10": {"barrier for hopping, in the easiest direction": "Routes of this height span the whole plane. On the corrected potential one of them has 2 moves, of 1.6 and 1.6 Å, and advances by (1.4, -2.4) Å."}, "sites_and_saddles_in_r²SCAN+rVV10": {"lowest site": {"place": "an hcp hollow (above an atom of the second layer)", "nearest_neighbours_A": "3 Ir at 2.00", "height_over_the_clean_slab's_outermost_atom_A": 1.19, "most_displaced_atom_of_the_slab": "Ir, by 0.12 Å", "adatom's_Bader_charge_e": 0.5, "adatom's_Hirshfeld_moment_muB": 0.0, "change_in_the_work_function_eV": 0.0, "atoms_around_the_adatom_A": "B 0.00 0.00 0.00; Ir 1.44 0.83 -1.12; Ir -1.44 0.83 -1.12; Ir 0.00 -1.66 -1.12; Ir 0.00 0.00 -3.35; Ir 0.00 3.18 -1.19; Ir 2.75 -1.59 -1.19; Ir -2.75 -1.59 -1.19"}, "saddle of the hop": {"energy_over_the_lowest_site_eV": 0.597, "place": "a bridge", "nearest_neighbours_A": "2 Ir at 1.93", "height_over_the_clean_slab's_outermost_atom_A": 1.31, "most_displaced_atom_of_the_slab": "Ir, by 0.16 Å", "adatom's_Bader_charge_e": 0.62, "adatom's_Hirshfeld_moment_muB": 0.0, "change_in_the_work_function_eV": -0.03, "adatom's_rough_share_of_the_motion_along_the_path": 0.94, "atoms_around_the_adatom_A": "B 0.00 0.00 0.00; Ir 1.49 -0.06 -1.23; Ir -1.49 -0.06 -1.23; Ir 0.00 2.26 -1.26; Ir 0.00 -2.46 -1.27; Ir 0.00 -0.88 -3.48; Ir 2.74 2.28 -1.31; Ir -2.74 2.28 -1.31; Ir 2.73 -2.46 -1.32; Ir -2.73 -2.46 -1.32; Ir 1.35 1.45 -3.47; Ir -1.35 1.45 -3.47"}, "other site 1": {"energy_over_the_lowest_site_eV": 0.29, "place": "an fcc hollow (above no atom of the second layer)", "nearest_neighbours_A": "3 Ir at 2.01", "height_over_the_clean_slab's_outermost_atom_A": 1.27, "most_displaced_atom_of_the_slab": "Ir, by 0.12 Å", "adatom's_Bader_charge_e": 0.43, "adatom's_Hirshfeld_moment_muB": 0.0, "change_in_the_work_function_eV": -0.01, "atoms_around_the_adatom_A": "B 0.00 0.00 0.00; Ir 0.00 1.63 -1.17; Ir 1.41 -0.82 -1.17; Ir -1.41 -0.82 -1.17; Ir -2.75 1.59 -1.26; Ir 2.75 1.59 -1.26; Ir 0.00 -3.18 -1.26; Ir -1.35 0.78 -3.43; Ir 1.35 0.78 -3.43; Ir 0.00 -1.56 -3.43"}}, "clean_surface": {"work_function_eV": {"r²SCAN+rVV10": 5.57, "PBEsol": 5.57, "RPBE": 5.31}, "top_layer's_d_band_centre_from_the_Fermi_level_eV": {"r²SCAN+rVV10": {"Ir": -2.32}}}, "free_atom": {"moment_muB": {"r²SCAN+rVV10": 1.0, "PBEsol": 1.0, "RPBE": 1.0}}, "run_times": ["r²SCAN+rVV10 relaxation of a bulk metal in the DFT code (1 atoms): 12 s on 8 vCPUs (AMD EPYC).", "r²SCAN+rVV10 relaxation of a clean slab (64 atoms): 551 s on 16 vCPUs (AMD EPYC).", "search for sites and paths on the learned potential PET-MAD-S v1.6.0 (65 atoms): 82 s on 8 vCPUs (Intel Xeon).", "r²SCAN+rVV10 single points that steer the search in the DFT code (65 atoms): 296 s on 16 vCPUs (AMD EPYC).", "search for sites and paths on the learned potential PET-MAD-S v1.6.0, corrected to the DFT points so far, 2 runs (65 atoms): 123 to 161 s each on 8 vCPUs (AMD EPYC).", "r²SCAN+rVV10 points that settle a minimum, and its search for lower states, in the DFT code, 2 runs (65 atoms): 828 to 952 s each on 16 vCPUs (AMD EPYC, Intel Xeon).", "r²SCAN+rVV10 points that settle a saddle, and its search for lower states, in the DFT code (65 atoms): 663 s on 16 vCPUs (AMD EPYC).", "r²SCAN+rVV10 single point of a clean slab, with the search for lower states, in the DFT code (64 atoms): 474 s on 16 vCPUs (AMD EPYC).", "r²SCAN+rVV10 states of a free atom in the DFT code (1 atoms): 679 s on 8 vCPUs (AMD EPYC).", "r²SCAN+rVV10 single points for the adatom's vibrations in the DFT code, 2 runs (65 atoms): 309 to 431 s each on 16 vCPUs (AMD EPYC, Intel Xeon).", "PBEsol relaxation of a bulk metal in the DFT code (1 atoms): 8 s on 8 vCPUs (AMD EPYC).", "PBEsol relaxation of a clean slab, 2 runs (64 atoms): 17 to 185 s each on 16 vCPUs (AMD EPYC).", "PBEsol single point of a clean slab, with the search for lower states, in the DFT code (64 atoms): 175 s on 16 vCPUs (AMD EPYC).", "PBEsol states of a free atom in the DFT code (1 atoms): 43 s on 8 vCPUs (AMD EPYC).", "PBEsol points that settle a minimum, and its search for lower states, in the DFT code, 2 runs (65 atoms): 216 to 319 s each on 16 vCPUs (AMD EPYC).", "PBEsol points that settle a saddle, and its search for lower states, in the DFT code (65 atoms): 227 s on 16 vCPUs (AMD EPYC).", "RPBE relaxation of a bulk metal in the DFT code (1 atoms): 9 s on 8 vCPUs (AMD EPYC).", "RPBE relaxation of a clean slab, 2 runs (64 atoms): 16 to 190 s each on 16 vCPUs (AMD EPYC).", "RPBE single point of a clean slab, with the search for lower states, in the DFT code (64 atoms): 210 s on 16 vCPUs (AMD EPYC).", "RPBE states of a free atom in the DFT code (1 atoms): 189 s on 8 vCPUs (Intel Xeon).", "RPBE points that settle a minimum, and its search for lower states, in the DFT code, 2 runs (65 atoms): 216 to 242 s each on 16 vCPUs (AMD EPYC).", "RPBE points that settle a saddle, and its search for lower states, in the DFT code (65 atoms): 274 s on 16 vCPUs (AMD EPYC)."]}